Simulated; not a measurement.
{"material": "amorphous Si₀.₈Al₀.₂O₁.₉ on monolayer WSe₂", "family": "amorphous insulators on monolayer channels", "design": {"channel": "WSe2", "host": "Si", "guest": "Al", "share": 0.2, "nitrogen": 0}, "what": "one periodic stack of amorphous Si₀.₈Al₀.₂O₁.₉ and monolayer WSe₂, with two interfaces", "formula": "Al10W12H8O99Se24Si40", "method": "A stack is periodic, with one perfect trigonal prismatic sheet of 12 formula units between the two faces of a film of the insulator. The film was melted and quenched alone by the learned potential PET-MAD, with every mass set to 25 u, and four hydrogens on each face, which extra anions balance (two H₂O in an oxide). Restraints kept it within 21 Å, the anions apart, and each hydrogen on an anion near its face. That potential, with D3's dispersion, laid the sheet on the film and set the stack's height. Then r²SCAN+rVV10 relaxed its atoms for up to about eight steps at Γ, and r²SCAN at one other k-point lined up the sheet and the film's middle by the potentials at their atoms. The insulator's edges are medians over 6 cells of the glass alone, which PET-MAD quenched and r²SCAN relaxed. They are from PBE0 with 1/ε∞ of exact exchange, in one snapshot of PET-MAD's zero-point and 300 K vibrations. The sheet is cut from the 2H crystal, as r²SCAN+rVV10 relaxes that. Its edges are the free sheet's in HSE06, each moved as spin–orbit coupling moves r²SCAN's. The code is our DFT code, but for the crystal, the spin–orbit shifts and the glass's ε∞, which are VASP's.", "check_against_measurements": {"summary": "This method failed its check, against 20 barriers for holes by photoemission on MoS₂ and WS₂ of one or more layers. A change of insulator was 1.31 eV off (root mean square), where 0.5 was allowed and predicting no change gives 1.28. The values were 1.0 eV off, and the worst, one each of TiO₂ and ZnO, 2.5 eV. Three changes of channel on silica were 0.95 eV off, against 0.57. Six conduction edges by internal photoemission were from 0.4 eV too low to 1.4 eV too high. These figures are from before hydrogen was tethered to the anions in the melt. The channel's gap, which the barrier for electrons subtracts, is unchecked, as are the density, the permittivity and the bonds.", "properties": {}}, "caveats": ["The barriers rest on the dipoles of the film's faces, which the potential and the assumed amount of hydrogen set, and the standard errors leave that out. The potential feels no long-range field, and nothing keeps a film unpolarised. So a stack's barriers are for the film's middle, between faces whose own can differ by 2 eV. An insulator that is grown on a sheet may meet it quite differently, and its screening of the sheet's gap isn't included.", "A stack has a gap if r²SCAN gives it over 0.3 eV at its one k-point. The others are averaged in, and the mean is unsound if they are the majority.", "By our own rule, a cell is partly crystallised if its cations' strongest Bragg peak is over half a perfect crystal's. Glassy ones have 0.15 to 0.4 of it, and some lie between.", "The hybrid's gaps of these glasses can miss those of real films by about 2 eV either way. Silica's is 9.9 eV against a measured 8.9 (Afanas'ev and Stesmans, 2000).", "The quick quench leaves defects in some films, such as molecules of water, or silicon with under four anions."], "against_photoemission": "This very pair wasn't compared. In the check's SiO₂ on multilayer WSe₂, the insulator's conduction edge over the channel's valence edge is 0.41 eV below one group's measured value. This design may miss by another amount.", "this_stack": {"electron_barrier_ev": 3.665, "hole_barrier_ev": 3.55, "r2scan_gap_at_one_k_point_ev": 2.298}, "mean_of_all_stacks": {"electron_barrier_ev": 1.92, "hole_barrier_ev": 5.294, "percent_with_a_gap": 100.0}, "partly_crystallised": false, "strongest_bragg_peak_of_the_cations": 0.205, "closest_pair_across_without_hydrogen": {"atoms": "Se–O", "angstrom": 2.95}, "hydrogens_on_no_anion": 0, "oxygens_with_two_or_more_hydrogens": 0, "silicons_with_under_four_anions": 0, "quench_ps": 13.8, "structure_from_learned_potential": {"lattice_angstrom": [[11.424, 0.0, 0.0], [-5.712, 9.894, 0.0], [0.0, 0.0, 29.843]], "sites_fractional": [["W", 0.1704, 0.6805, 0.0507], ["Se", 0.8358, 0.3467, 0.9952], ["Se", 0.8362, 0.3457, 0.1064], ["W", 0.336, 0.0117, 0.0504], ["Se", 0.0031, 0.6792, 0.9951], ["Se", 0.0041, 0.6804, 0.1067], ["W", 0.1692, 0.1793, 0.0504], ["Se", 0.8367, 0.846, 0.9949], ["Se", 0.8374, 0.8474, 0.1068], ["W", 0.3372, 0.5137, 0.0509], ["Se", 0.0027, 0.1795, 0.9947], ["Se", 0.0028, 0.1797, 0.106], ["W", 0.503, 0.846, 0.0508], ["Se", 0.17, 0.5131, 0.9951], ["Se", 0.1697, 0.5131, 0.106], ["W", 0.5035, 0.3462, 0.051], ["Se", 0.1696, 0.0124, 0.9946], ["Se", 0.1699, 0.0133, 0.1058], ["W", 0.6705, 0.681, 0.0512], ["Se", 0.337, 0.3468, 0.9953], ["Se", 0.336, 0.3458, 0.1063], ["W", 0.8362, 0.0125, 0.0506], ["Se", 0.5039, 0.6796, 0.9952], ["Se", 0.503, 0.6799, 0.1068], ["W", 0.6693, 0.1786, 0.0508], ["Se", 0.3369, 0.8458, 0.9946], ["Se", 0.3366, 0.8464, 0.1066], ["W", 0.8374, 0.5139, 0.0513], ["Se", 0.5034, 0.1793, 0.9953], ["Se", 0.5017, 0.1778, 0.106], ["W", 0.003, 0.8462, 0.0507], ["Se", 0.6718, 0.5148, 0.9963], ["Se", 0.6698, 0.5135, 0.1065], ["W", 0.0027, 0.3461, 0.0505], ["Se", 0.6698, 0.0127, 0.9949], ["Se", 0.6697, 0.0126, 0.1066], ["O", 0.6623, 0.8655, 0.4245], ["O", 0.2893, 0.4281, 0.4984], ["Si", 0.2026, 0.0072, 0.7393], ["O", 0.0068, 0.3642, 0.4594], ["O", 0.0654, 0.6768, 0.5427], ["Si", 0.3798, 0.7377, 0.2877], ["O", 0.4388, 0.8734, 0.7471], ["O", 0.2294, 0.4137, 0.4127], ["O", 0.158, 0.6964, 0.8662], ["Al", 0.8501, 0.6092, 0.6637], ["O", 0.1213, 0.6092, 0.6246], ["Al", 0.0101, 0.6979, 0.7577], ["Si", 0.9837, 0.2809, 0.8292], ["O", 0.2414, 0.8517, 0.6598], ["Si", 0.666, 0.2893, 0.322], ["O", 0.5436, 0.3623, 0.9148], ["O", 0.1545, 0.906, 0.3183], ["Si", 0.4446, 0.5047, 0.7253], ["O", 0.3259, 0.3852, 0.5921], ["O", 0.4871, 0.1041, 0.239], ["O", 0.4376, 0.4872, 0.672], ["O", 0.1995, 0.0042, 0.2145], ["O", 0.0447, 0.5375, 0.2945], ["O", 0.9917, 0.7663, 0.8213], ["Si", 0.0085, 0.5798, 0.5859], ["O", 0.6589, 0.4349, 0.4429], ["Si", 0.3169, 0.0117, 0.6495], ["O", 0.3496, 0.8926, 0.8276], ["Si", 0.8041, 0.768, 0.501], ["Si", 0.8106, 0.8632, 0.6556], ["O", 0.675, 0.3302, 0.7683], ["O", 0.278, 0.7542, 0.3213], ["O", 0.5622, 0.4806, 0.7462], ["O", 0.8466, 0.0964, 0.4645], ["O", 0.2597, 0.0296, 0.602], ["O", 0.1342, 0.207, 0.2131], ["Si", 0.9848, 0.0273, 0.6965], ["Si", 0.7934, 0.3195, 0.5587], ["Al", 0.8388, 0.6112, 0.8291], ["Si", 0.6927, 0.2411, 0.807], ["O", 0.285, 0.1747, 0.5303], ["Si", 0.1642, 0.2526, 0.7528], ["O", 0.7673, 0.2476, 0.5073], ["Si", 0.519, 0.3468, 0.4689], ["O", 0.211, 0.0131, 0.8469], ["O", 0.6063, 0.3391, 0.2808], ["O", 0.6441, 0.2793, 0.8533], ["O", 0.4643, 0.6798, 0.3119], ["Si", 0.0782, 0.7955, 0.5097], ["O", 0.5131, 0.4033, 0.5201], ["O", 0.4083, 0.0131, 0.3236], ["Si", 0.4419, 0.973, 0.7855], ["O", 0.215, 0.1449, 0.7708], ["O", 0.6727, 0.5315, 0.8469], ["O", 0.973, 0.9755, 0.6445], ["O", 0.5222, 0.2002, 0.4643], ["O", 0.5182, 0.9031, 0.5898], ["O", 0.6324, 0.3412, 0.1932], ["O", 0.0103, 0.6322, 0.3735], ["O", 0.9495, 0.424, 0.5687], ["Al", 0.6478, 0.2927, 0.4167], ["O", 0.4577, 0.6485, 0.7392], ["Al", 0.3244, 0.3398, 0.5374], ["O", 0.1725, 0.1421, 0.2844], ["O", 0.4837, 0.8872, 0.267], ["Si", 0.2723, 0.8827, 0.341], ["O", 0.8448, 0.2641, 0.8094], ["O", 0.4843, 0.586, 0.4383], ["O", 0.7908, 0.7198, 0.6689], ["O", 0.5842, 0.4947, 0.6033], ["Si", 0.5135, 0.0353, 0.2831], ["Al", 0.6441, 0.7045, 0.4185], ["O", 0.0291, 0.4129, 0.3713], ["O", 0.6603, 0.6771, 0.3612], ["O", 0.0752, 0.6051, 0.7859], ["O", 0.4766, 0.0805, 0.6465], ["Al", 0.3323, 0.1539, 0.8125], ["O", 0.1328, 0.3697, 0.2768], ["O", 0.0799, 0.4344, 0.8474], ["Al", 0.5727, 0.1131, 0.5013], ["O", 0.2992, 0.3919, 0.746], ["O", 0.7125, 0.8714, 0.301], ["O", 0.0695, 0.2553, 0.7916], ["O", 0.8174, 0.4067, 0.3327], ["O", 0.4672, 0.6475, 0.6034], ["Si", 0.3508, 0.4476, 0.4484], ["O", 0.47, 0.0936, 0.5493], ["Si", 0.5341, 0.2638, 0.2352], ["Si", 0.6184, 0.7066, 0.3147], ["O", 0.7773, 0.7162, 0.4506], ["O", 0.6399, 0.622, 0.2746], ["Si", 0.6953, 0.4635, 0.7417], ["O", 0.9628, 0.8354, 0.5161], ["O", 0.2265, 0.9241, 0.519], ["O", 0.1769, 0.6095, 0.4275], ["O", 0.3791, 0.0737, 0.7708], ["O", 0.7283, 0.6429, 0.5363], ["O", 0.1691, 0.8613, 0.7626], ["O", 0.8255, 0.5947, 0.7677], ["O", 0.5009, 0.8082, 0.6708], ["O", 0.4332, 0.306, 0.8353], ["Si", 0.0475, 0.5545, 0.837], ["O", 0.9016, 0.5167, 0.8547], ["Si", 0.1209, 0.7097, 0.4144], ["Si", 0.5452, 0.8038, 0.6192], ["O", 0.5975, 0.0805, 0.798], ["O", 0.7145, 0.4026, 0.553], ["Si", 0.3048, 0.0572, 0.5499], ["Si", 0.8687, 0.9669, 0.2963], ["Si", 0.9751, 0.4982, 0.344], ["Si", 0.1112, 0.4479, 0.419], ["Si", 0.706, 0.9475, 0.4704], ["Si", 0.5773, 0.3758, 0.8612], ["O", 0.7681, 0.2479, 0.4209], ["O", 0.9565, 0.9095, 0.267], ["Si", 0.2359, 0.1534, 0.2294], ["Si", 0.1576, 0.6941, 0.6706], ["O", 0.7187, 0.194, 0.5911], ["O", 0.9544, 0.1742, 0.8699], ["O", 0.6597, 0.1493, 0.3023], ["O", 0.3914, 0.263, 0.2261], ["Si", 0.1259, 0.5029, 0.2583], ["Si", 0.8542, 0.2392, 0.4615], ["O", 0.3863, 0.3241, 0.4434], ["Al", 0.1738, 0.8419, 0.8265], ["O", 0.0405, 0.9497, 0.7281], ["Si", 0.073, 0.9777, 0.3063], ["O", 0.2755, 0.0722, 0.6922], ["O", 0.7065, 0.8575, 0.6193], ["O", 0.0662, 0.7459, 0.4579], ["Si", 0.0765, 0.2179, 0.2624], ["O", 0.2792, 0.6271, 0.2508], ["O", 0.2386, 0.8544, 0.3931], ["Si", 0.4502, 0.5034, 0.6181], ["O", 0.92, 0.117, 0.2737], ["O", 0.5746, 0.2591, 0.3649], ["Al", 0.5542, 0.0662, 0.5992], ["Si", 0.4126, 0.748, 0.7151], ["O", 0.7402, 0.4629, 0.6918], ["O", 0.8201, 0.9515, 0.7023], ["O", 0.8935, 0.5979, 0.6098], ["Si", 0.6462, 0.4948, 0.5552], ["O", 0.0146, 0.6655, 0.697], ["O", 0.9725, 0.998, 0.34], ["O", 0.0432, 0.4621, 0.2115], ["O", 0.2509, 0.6601, 0.7028], ["O", 0.0758, 0.1872, 0.7082], ["O", 0.7465, 0.8713, 0.5089], ["O", 0.5905, 0.9806, 0.4872], ["H", 0.6031, 0.6234, 0.2459], ["H", 0.1046, 0.9409, 0.2096], ["H", 0.0938, 0.4845, 0.1837], ["H", 0.7253, 0.4013, 0.2012], ["H", 0.8613, 0.1081, 0.8749], ["H", 0.4837, 0.3942, 0.9238], ["H", 0.2519, 0.7186, 0.8654], ["H", 0.1289, 0.0148, 0.8531]]}, "structure_after_r2scan": {"lattice_angstrom": [[11.424, 0.0, 0.0], [-5.712, 9.894, 0.0], [0.0, 0.0, 29.843]], "sites_fractional": [["W", 0.1497, 0.6941, 0.0502], ["Se", 0.8148, 0.3598, 0.9943], ["Se", 0.8172, 0.3599, 0.1062], ["W", 0.3155, 0.0254, 0.0504], ["Se", 0.9826, 0.6931, 0.9943], ["Se", 0.9835, 0.6939, 0.1065], ["W", 0.1493, 0.1938, 0.0499], ["Se", 0.8156, 0.8597, 0.9946], ["Se", 0.817, 0.8609, 0.1068], ["W", 0.3173, 0.5268, 0.0502], ["Se", 0.9819, 0.1929, 0.9941], ["Se", 0.9833, 0.194, 0.1062], ["W", 0.4824, 0.8597, 0.0506], ["Se", 0.15, 0.527, 0.9943], ["Se", 0.1499, 0.5266, 0.1054], ["W", 0.4834, 0.3594, 0.0506], ["Se", 0.1492, 0.0261, 0.9942], ["Se", 0.1489, 0.0274, 0.1057], ["W", 0.6499, 0.6942, 0.0511], ["Se", 0.3175, 0.3603, 0.9943], ["Se", 0.3162, 0.3595, 0.1062], ["W", 0.8163, 0.0268, 0.0505], ["Se", 0.4839, 0.6939, 0.9946], ["Se", 0.4823, 0.6932, 0.1067], ["W", 0.6491, 0.193, 0.0508], ["Se", 0.3165, 0.8598, 0.9942], ["Se", 0.3157, 0.8596, 0.1066], ["W", 0.8168, 0.527, 0.0507], ["Se", 0.4824, 0.1914, 0.9949], ["Se", 0.4809, 0.1912, 0.1064], ["W", 0.9822, 0.8596, 0.0503], ["Se", 0.6511, 0.5289, 0.9954], ["Se", 0.6496, 0.5267, 0.1068], ["W", 0.9822, 0.3595, 0.0499], ["Se", 0.6493, 0.0267, 0.9947], ["Se", 0.6495, 0.0264, 0.1067], ["O", 0.666, 0.8608, 0.4247], ["O", 0.2912, 0.4226, 0.4985], ["Si", 0.2057, 0.0014, 0.7392], ["O", 0.0087, 0.3611, 0.4593], ["O", 0.0664, 0.6705, 0.5425], ["Si", 0.3924, 0.7396, 0.289], ["O", 0.4432, 0.8707, 0.7461], ["O", 0.2317, 0.4102, 0.4131], ["O", 0.159, 0.6906, 0.8648], ["Al", 0.8523, 0.6037, 0.6635], ["O", 0.1232, 0.6027, 0.6244], ["Al", 0.0118, 0.6914, 0.7574], ["Si", 0.9849, 0.2746, 0.8284], ["O", 0.2421, 0.8462, 0.6581], ["Si", 0.6748, 0.2953, 0.3211], ["O", 0.5436, 0.3612, 0.9142], ["O", 0.1688, 0.9077, 0.3186], ["Si", 0.4456, 0.4997, 0.7254], ["O", 0.3259, 0.3785, 0.5925], ["O", 0.4898, 0.101, 0.2413], ["O", 0.4381, 0.4823, 0.672], ["O", 0.2052, 0.0022, 0.2127], ["O", 0.0576, 0.538, 0.2949], ["O", 0.9945, 0.76, 0.8199], ["Si", 0.0105, 0.5736, 0.5858], ["O", 0.6622, 0.4323, 0.4438], ["Si", 0.3192, 0.0068, 0.6491], ["O", 0.3519, 0.8862, 0.8268], ["Si", 0.8061, 0.7635, 0.5022], ["Si", 0.814, 0.8583, 0.6548], ["O", 0.6745, 0.3253, 0.7683], ["O", 0.2904, 0.7546, 0.3231], ["O", 0.5639, 0.4764, 0.7459], ["O", 0.8498, 0.0929, 0.464], ["O", 0.2625, 0.0278, 0.6017], ["O", 0.1403, 0.2064, 0.2129], ["Si", 0.9888, 0.0216, 0.6955], ["Si", 0.7952, 0.3144, 0.558], ["Al", 0.8402, 0.6069, 0.8284], ["Si", 0.6945, 0.2375, 0.807], ["O", 0.2882, 0.17, 0.5293], ["Si", 0.1655, 0.2463, 0.7522], ["O", 0.7691, 0.2437, 0.5065], ["Si", 0.5214, 0.3431, 0.469], ["O", 0.2129, 0.0067, 0.8465], ["O", 0.6115, 0.3403, 0.2797], ["O", 0.6463, 0.2763, 0.8533], ["O", 0.4775, 0.6815, 0.3129], ["Si", 0.0796, 0.7901, 0.51], ["O", 0.5143, 0.3987, 0.5202], ["O", 0.4224, 0.0132, 0.3269], ["Si", 0.4444, 0.9683, 0.785], ["O", 0.2159, 0.1388, 0.7705], ["O", 0.6744, 0.5277, 0.8461], ["O", 0.9765, 0.9694, 0.6435], ["O", 0.5251, 0.1969, 0.4639], ["O", 0.5189, 0.8959, 0.5891], ["O", 0.6364, 0.3314, 0.192], ["O", 0.0195, 0.6347, 0.3731], ["O", 0.9513, 0.4178, 0.5682], ["Al", 0.6526, 0.2922, 0.4166], ["O", 0.4588, 0.6435, 0.7393], ["Al", 0.3248, 0.3339, 0.5378], ["O", 0.1838, 0.141, 0.2835], ["O", 0.4966, 0.8897, 0.2689], ["Si", 0.2844, 0.883, 0.3428], ["O", 0.8471, 0.2625, 0.8091], ["O", 0.4874, 0.5817, 0.4389], ["O", 0.7927, 0.7141, 0.668], ["O", 0.5841, 0.4848, 0.6037], ["Si", 0.5236, 0.0369, 0.285], ["Al", 0.6478, 0.6996, 0.4193], ["O", 0.0324, 0.4118, 0.3717], ["O", 0.6674, 0.6718, 0.3627], ["O", 0.0739, 0.5948, 0.7847], ["O", 0.4787, 0.0743, 0.6458], ["Al", 0.3332, 0.1486, 0.8124], ["O", 0.1479, 0.3707, 0.2782], ["O", 0.08, 0.4279, 0.8474], ["Al", 0.575, 0.1093, 0.5009], ["O", 0.3006, 0.3863, 0.7461], ["O", 0.7263, 0.8754, 0.3051], ["O", 0.0685, 0.2487, 0.7902], ["O", 0.826, 0.414, 0.3314], ["O", 0.4715, 0.6415, 0.6027], ["Si", 0.3531, 0.4436, 0.4486], ["O", 0.4715, 0.0883, 0.5488], ["Si", 0.5389, 0.2605, 0.2346], ["Si", 0.6316, 0.7088, 0.3163], ["O", 0.78, 0.7112, 0.452], ["O", 0.6597, 0.6308, 0.2757], ["Si", 0.6965, 0.4584, 0.7412], ["O", 0.9645, 0.8301, 0.5174], ["O", 0.228, 0.9187, 0.5193], ["O", 0.1806, 0.6069, 0.4283], ["O", 0.3787, 0.0673, 0.7705], ["O", 0.7281, 0.6385, 0.5375], ["O", 0.1717, 0.8543, 0.7618], ["O", 0.8271, 0.5891, 0.767], ["O", 0.5035, 0.8017, 0.6703], ["O", 0.4345, 0.301, 0.8348], ["Si", 0.0476, 0.5475, 0.8361], ["O", 0.903, 0.5127, 0.8544], ["Si", 0.1269, 0.7089, 0.4149], ["Si", 0.5479, 0.7977, 0.6187], ["O", 0.5987, 0.0773, 0.7979], ["O", 0.7161, 0.3973, 0.5521], ["Si", 0.3071, 0.0527, 0.5497], ["Si", 0.8823, 0.9698, 0.2991], ["Si", 0.9834, 0.5004, 0.3436], ["Si", 0.1141, 0.4457, 0.4192], ["Si", 0.7097, 0.9439, 0.4704], ["Si", 0.5787, 0.3726, 0.8608], ["O", 0.7706, 0.2442, 0.4204], ["O", 0.9662, 0.9085, 0.2695], ["Si", 0.2419, 0.151, 0.2278], ["Si", 0.1592, 0.6895, 0.6702], ["O", 0.7194, 0.1875, 0.5899], ["O", 0.9592, 0.1633, 0.8668], ["O", 0.6704, 0.1554, 0.3024], ["O", 0.3975, 0.2603, 0.2239], ["Si", 0.1402, 0.5034, 0.2594], ["Si", 0.8566, 0.2354, 0.461], ["O", 0.3895, 0.3207, 0.443], ["Al", 0.1762, 0.8363, 0.8259], ["O", 0.044, 0.9439, 0.7272], ["Si", 0.0868, 0.9795, 0.3074], ["O", 0.279, 0.0671, 0.692], ["O", 0.7096, 0.8538, 0.6186], ["O", 0.068, 0.7421, 0.4582], ["Si", 0.0877, 0.2189, 0.263], ["O", 0.2925, 0.6293, 0.2521], ["O", 0.2469, 0.8538, 0.3947], ["Si", 0.4513, 0.4967, 0.6183], ["O", 0.932, 0.1184, 0.2755], ["O", 0.5843, 0.2659, 0.3643], ["Al", 0.5554, 0.0588, 0.5986], ["Si", 0.4151, 0.7435, 0.7147], ["O", 0.7415, 0.4572, 0.6913], ["O", 0.8242, 0.9462, 0.7014], ["O", 0.8945, 0.59, 0.6097], ["Si", 0.6472, 0.489, 0.5555], ["O", 0.0164, 0.6607, 0.6964], ["O", 0.9902, 0.0041, 0.3418], ["O", 0.0563, 0.4581, 0.2128], ["O", 0.2534, 0.6571, 0.7025], ["O", 0.0801, 0.1817, 0.707], ["O", 0.7498, 0.8683, 0.5093], ["O", 0.5944, 0.9779, 0.4868], ["H", 0.6323, 0.6397, 0.2461], ["H", 0.1104, 0.935, 0.2105], ["H", 0.1033, 0.4856, 0.1845], ["H", 0.732, 0.381, 0.1979], ["H", 0.9103, 0.1615, 0.8932], ["H", 0.4713, 0.3782, 0.9213], ["H", 0.2523, 0.7113, 0.8658], ["H", 0.1319, 0.0085, 0.8546]]}, "definitions": "The barrier for holes is the channel's valence edge less the insulator's, and that for electrons is the insulator's conduction edge less the channel's. By our own rule, the glass's valence edge passes over one filled level for every 20 anions, which in oxides usually puts it 0.2 to 0.7 eV under the highest, and with nitrogen can put it further. Its conduction edge passes over up to as many empty levels that are spread over fewer than ten atoms.", "run_times": ["r²SCAN and HSE06 on the channel in our DFT code, 2 runs (3 to 12 atoms): 24 to 45 s each on 16 vCPUs (AMD EPYC, Intel Xeon).", "melt, quench and vibrations of the glass with PET-MAD, 6 runs (116 atoms): 2,184 to 2,346 s each on 4 vCPUs (AMD EPYC).", "r²SCAN relaxation of the glass in our DFT code, 6 runs (116 atoms): 107 to 225 s each on 16 vCPUs (AMD EPYC, Intel Xeon).", "levels of the glass in our DFT code, once with HSE06 and twice with dielectric-dependent PBE0, 6 runs (116 atoms): 189 to 423 s each on 16 vCPUs (AMD EPYC).", "melt and quench of the film with PET-MAD, 16 runs (157 atoms): 2,177 to 3,056 s each on 4 vCPUs (AMD EPYC).", "relaxation of the sheet on the film with PET-MAD and D3, 16 runs (193 atoms): 423 to 910 s each on 4 vCPUs (AMD EPYC).", "r²SCAN+rVV10 relaxation of the stack in our DFT code, 16 runs (193 atoms): 66 to 148 s each on 16 vCPUs (AMD EPYC, Intel Xeon)."]}